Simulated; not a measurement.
{"formula": "Cs3Na2I3Br2", "space_group": "I4/mmm", "property": "Bader charges", "method": {"name": "r²SCAN+rVV10, with Bader's analysis of the density", "program": "our DFT code", "known_error": "In our tests on over 100 crystals, our DFT code's and VASP's mean charges of an element differed by 0.01 e in the median, and by about 0.3 e at most, in perchlorates, where our DFT code's match a calculation with all the electrons."}, "notes": ["A Bader charge is not an oxidation state: in a salt it's usually smaller, and in an alloy it also counts how the atoms share the space.", "Our own script averages the atoms' charges, and gives any maximum of the density on a bond between two like atoms of a non-metal or metalloid to those atoms.", "The values leave out spin–orbit coupling.", "The remaining notes are on the crystal's structure and ground state.", "The gap of a halide in r²SCAN+rVV10 is typically 25 to 35% too narrow, by our tests.", "With spin–orbit coupling a gap in r²SCAN+rVV10 is usually too narrow, so it needn't be nearer the real one than the gap without."], "values": {"mean_charges_e": {"Cs": 0.83, "Na": 0.86, "I": -0.82, "Br": -0.87}, "mean_basin_volumes_Å3": {"Cs": 43.3, "Na": 9.6, "I": 64.1, "Br": 45.5}}, "structure": {"cell": {"a": 5.483, "c": 29.711}, "sites": [["Cs", "2a", 0, 0, 0], ["Cs", "4e", 0, 0, 0.3634], ["Na", "4e", 0, 0, 0.2245], ["I", "2b", 0, 0, 0.5], ["I", "4e", 0, 0, 0.1241], ["Br", "4d", 0, 0.5, 0.25]], "relaxed_in": "r²SCAN+rVV10", "starting_structure": "a calculated one from the Alexandria database"}, "ground_state": {"method": "r²SCAN+rVV10", "program": "our DFT code", "energy_above_hull_meV_per_atom": 61, "magnetic_order": "none"}, "notes_on_the_results": {"notes": ["The basins leave out 3% of the cell, where the density is under 0.001 electrons per bohr³."]}, "run_times": {"this_property": ["Our DFT code, r²SCAN+rVV10 single point with Bader charges (10 atoms, 100 k-points): 30 s on 4 vCPUs (Intel Xeon)."]}}